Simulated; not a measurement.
{"material": "amorphous SiO₂/largely crystalline HfO₂ with an oxide layer of 75% Pm and 25% Mg", "family": "dipole layers between amorphous silica and largely crystalline hafnia", "design": {"dopant": "Pm", "codopant": "Mg", "share": 25}, "added_cations_1e14_per_cm2": {"Mg": 1.81, "Pm": 5.44}, "method": "Learned potentials made this structure. NEP89 quenched the two films, and PET-MAD relaxed them, and then, with every mass set to 25 u, melted the middle of the stack at 5000 K, held it at 3200 K for 4.5 ps, cooled it to 1400 K in 9 ps and then to 100 K, and relaxed it. r²SCAN in our DFT code at 500 eV (PAW, Γ point, dipole correction) then relaxed it for up to 12 steps, towards 0.12 eV/Å. Atoms tagged 0 stayed where the potentials put them, and those tagged 2 moved as one body. The undoped stacks' and crystalline oxides' values were calculated beforehand in our DFT code, with the same PAW files. A threshold shift is the vacuum step of a blank, which is the same stack with a layer of HfO₂, less this stack's. The learned potential is poor for open 4f shells, so it melted La in place of Pm, and only the DFT relaxation tells the two apart. There Pm is trivalent, with its 4f electrons held in the core, so their levels are left out of the gap.", "check_against_measurements": "This method missed its check: for six elements, differences between mean shifts were 0.32 V off, where 0.25 was allowed and predicting no change gives 0.44. That supports a large change's direction, and not its size. The other quantities are unchecked. No measured shift was compared for Pm.", "limits": "There is no silicon channel, gate metal or fixed charge, and the layer was put at the interface by hand. The potentials have no explicit long-range electrostatics. PET-MAD's energies favour large dipoles more than r²SCAN's do, so it probably exaggerates differences between layers. The slab's free faces can set its gap. The melt's height is fixed by an assumed volume for each oxide, which the added thickness mostly repeats.", "note": "This is one small glass. Its step scatters from glass to glass by 0.6 to 1.2 V, depending on the layer, so only the mean of many is a prediction. A state's shares are as our DFT code divides it among the atoms, and another division would give other shares.", "caution": "Some of these results are doubtful; see the notes after them.", "zero_of_the_shifts": "The blank only adds HfO₂ to HfO₂, which should shift nothing, yet its vacuum step lies 0.26 ± 0.05 V from that of the stack with no layer, for an unknown cause. So the zero of these shifts is unsure by about that much, and those from the blank were mostly more negative than the measured ones.", "threshold_shift_of_all_cells_V": {"mean": -0.619, "standard_error": 0.078, "cells": 128, "mean_from_the_stack_with_no_layer": -0.355}, "r2SCAN": {"vacuum_step_hafnia_less_silica_eV": -1.493, "slab_gap_eV": 3.831, "highest_filled_state_shares": {"O": 0.95, "Si": 0.04, "Hf": 0.0, "Pm": 0.01, "Mg": 0.0}, "lowest_empty_state_shares": {"O": 0.45, "Si": 0.0, "Hf": 0.54, "Pm": 0.0, "Mg": 0.0}, "threshold_shift_V": -0.129, "largest_force_left_eV_per_angstrom": 0.113, "dopants": {"Mg": {"effective_coordination_number": 4.16, "oxygen_bond_angstrom": 2.056, "share_of_its_oxygens_on_Si": 0.56, "share_of_its_oxygens_on_Hf": 0.56}, "Pm": {"effective_coordination_number": 5.15, "oxygen_bond_angstrom": 2.349, "share_of_its_oxygens_on_Si": 0.52, "share_of_its_oxygens_on_Hf": 0.62}}, "Si_O_Si_bridges": 41, "oxygens_on_one_Si": 14, "O_O_bonds": 0}, "structure_from_the_learned_potentials": {"cell_angstrom": [10.5, 10.5, 29.0], "elements": "O Si O Si O O O Si Si Si Si O O O O O O O Si O O O O O O O O Si Si O O O Si Si Si Si O O O O O Si O Si Si O O Si O O O Si Si Si O O Si O O O O O O O O O O Si Si O O Si O O O O Hf O Hf O Hf O O O O O O O Hf O O O O Hf O Hf Hf Hf Hf Hf O O O O O O O O Hf Hf O O O O O O O O Hf Hf O O Hf O Hf O O Hf O Hf O Hf O O Hf O Hf O Hf Hf O Hf O O O O Pm Mg O O Mg Pm O Pm Pm O Pm Pm O O O O O", "tags": "1110001101110111100011001101110100101100111100011110000000010000010000011221121111111212211212212211222212111121112221121222222221121121221211221111111111111111111", "positions_angstrom": [[9.237, 7.128, 14.649], [4.211, 9.514, 13.371], [6.203, 2.807, 9.483], [8.991, 2.382, 6.426], [5.299, 9.043, 7.325], [9.316, 6.219, 5.34], [1.655, 2.34, 14.312], [8.923, 1.698, 11.533], [4.609, 7.704, 7.908], [2.134, 5.343, 11.389], [5.883, 4.349, 10.12], [1.688, 10.202, 10.196], [9.418, 9.768, 7.688], [9.443, 3.237, 11.471], [7.064, 5.362, 9.774], [2.628, 6.84, 11.018], [4.509, 4.994, 9.549], [3.86, 3.095, 8.214], [1.38, 1.75, 6.785], [6.755, 5.609, 5.333], [2.857, 4.782, 12.715], [4.586, 7.782, 9.528], [10.026, 8.776, 5.339], [5.055, 3.831, 6.074], [5.774, 3.885, 11.654], [8.302, 1.294, 10.114], [8.08, 2.36, 7.78], [4.134, 7.525, 11.093], [9.644, 4.845, 11.392], [0.713, 9.09, 12.527], [10.437, 7.407, 7.538], [10.162, 0.653, 11.692], [5.292, 5.45, 6.006], [2.692, 6.386, 6.357], [2.6, 0.85, 9.519], [8.342, 5.941, 8.966], [5.078, 6.61, 11.998], [9.582, 5.454, 9.891], [0.071, 2.704, 6.699], [8.96, 0.892, 5.722], [2.079, 4.474, 9.982], [3.158, 1.728, 14.355], [0.6, 5.231, 11.983], [0.434, 9.738, 11.102], [9.948, 10.167, 6.19], [8.339, 5.241, 7.525], [8.464, 3.611, 5.507], [7.296, 1.71, 8.964], [4.198, 8.352, 14.458], [3.985, 4.332, 16.011], [5.569, 10.428, 13.363], [4.161, 2.634, 6.692], [5.199, 0.071, 7.84], [8.218, 5.172, 5.906], [0.951, 0.298, 6.187], [2.693, 2.35, 6.02], [10.4, 7.28, 5.907], [2.547, 5.174, 7.45], [3.906, 0.121, 8.819], [10.102, 8.807, 10.028], [8.208, 7.57, 8.807], [5.4, 6.366, 7.373], [3.919, 6.022, 5.323], [6.625, 0.3, 8.548], [1.715, 1.569, 8.349], [3.139, 1.82, 10.659], [4.995, 1.237, 6.714], [9.597, 8.398, 8.538], [3.162, 4.442, 8.778], [3.12, 7.67, 7.251], [1.366, 6.71, 5.506], [8.753, 5.698, 14.027], [3.048, 0.225, 13.602], [1.865, 9.671, 23.673], [1.866, 6.174, 23.677], [6.455, 8.076, 18.145], [2.864, 3.473, 19.716], [1.863, 2.671, 23.673], [1.528, 7.866, 19.379], [0.265, 6.332, 20.005], [6.515, 0.76, 19.403], [3.098, 6.666, 19.416], [5.612, 9.629, 20.056], [5.741, 6.314, 20.032], [9.02, 7.496, 17.305], [4.27, 4.424, 21.663], [1.698, 4.485, 18.55], [9.519, 4.429, 21.662], [3.016, 7.922, 23.249], [0.378, 9.558, 19.975], [1.869, 9.672, 15.932], [9.523, 7.921, 21.664], [1.33, 7.305, 17.495], [3.012, 0.922, 23.246], [6.79, 0.924, 21.86], [3.028, 5.584, 17.321], [0.43, 9.672, 22.144], [5.68, 6.173, 22.148], [4.707, 7.934, 19.104], [6.437, 4.536, 19.374], [9.516, 0.928, 21.661], [1.545, 4.424, 21.859], [9.556, 9.676, 23.612], [9.554, 2.676, 23.613], [8.998, 2.663, 18.75], [9.558, 6.173, 23.619], [9.052, 1.378, 14.992], [5.716, 1.014, 17.711], [7.16, 0.794, 14.456], [10.063, 4.413, 19.29], [6.794, 4.425, 21.857], [6.37, 2.328, 15.467], [0.71, 2.707, 20.08], [0.672, 0.877, 17.779], [4.266, 0.923, 21.663], [7.117, 6.173, 23.676], [4.307, 9.674, 23.621], [3.262, 1.979, 18.545], [2.51, 0.322, 17.456], [8.261, 0.924, 23.245], [3.036, 9.28, 18.698], [4.307, 6.171, 23.617], [8.266, 7.922, 23.247], [1.55, 7.923, 21.857], [3.012, 4.421, 23.247], [7.114, 2.675, 23.674], [6.797, 7.922, 21.859], [5.676, 2.674, 22.147], [7.116, 9.672, 23.674], [10.043, 0.982, 19.382], [8.313, 10.466, 19.159], [5.678, 9.672, 22.148], [4.293, 2.558, 13.582], [9.931, 4.723, 14.664], [0.427, 2.674, 22.144], [6.596, 3.964, 17.498], [8.264, 4.424, 23.247], [1.541, 0.923, 21.857], [4.961, 2.782, 16.963], [0.429, 6.174, 22.148], [4.331, 4.335, 18.611], [10.384, 6.452, 16.273], [4.272, 7.929, 21.666], [4.304, 2.673, 23.616], [8.243, 5.35, 19.417], [4.198, 7.193, 17.095], [5.026, 4.954, 13.594], [1.411, 4.403, 14.104], [4.026, 9.022, 11.811], [7.324, 5.353, 14.724], [2.826, 7.97, 15.767], [8.349, 7.834, 19.442], [3.559, 1.45, 15.942], [5.105, 1.581, 11.616], [8.531, 3.23, 16.296], [7.472, 9.6, 15.292], [0.439, 0.071, 14.271], [6.908, 7.663, 15.973], [6.011, 2.661, 20.058], [1.864, 5.964, 15.526], [8.605, 5.556, 12.414], [9.953, 4.842, 17.328], [7.721, 1.476, 12.584]]}, "structure_after_r2SCAN": {"cell_angstrom": [10.5, 10.5, 29.0], "elements": "O Si O Si O O O Si Si Si Si O O O O O O O Si O O O O O O O O Si Si O O O Si Si Si Si O O O O O Si O Si Si O O Si O O O Si Si Si O O Si O O O O O O O O O O Si Si O O Si O O O O Hf O Hf O Hf O O O O O O O Hf O O O O Hf O Hf Hf Hf Hf Hf O O O O O O O O Hf Hf O O O O O O O O Hf Hf O O Hf O Hf O O Hf O Hf O Hf O O Hf O Hf O Hf Hf O Hf O O O O Pm Mg O O Mg Pm O Pm Pm O Pm Pm O O O O O", "tags": "1110001101110111100011001101110100101100111100011110000000010000010000011221121111111212211212212211222212111121112221121222222221121121221211221111111111111111111", "positions_angstrom": [[9.298, 6.958, 14.524], [4.32, 9.507, 13.268], [6.247, 2.748, 9.55], [8.991, 2.382, 6.426], [5.299, 9.043, 7.325], [9.316, 6.219, 5.34], [1.734, 2.258, 14.214], [9.008, 1.664, 11.441], [4.609, 7.704, 7.908], [2.165, 5.324, 11.354], [5.904, 4.323, 10.131], [1.704, 10.21, 10.181], [9.418, 9.768, 7.688], [9.58, 3.182, 11.356], [7.077, 5.333, 9.764], [2.654, 6.82, 10.996], [4.519, 4.955, 9.567], [3.86, 3.095, 8.214], [1.38, 1.75, 6.785], [6.755, 5.609, 5.333], [2.905, 4.708, 12.634], [4.617, 7.747, 9.516], [10.026, 8.776, 5.339], [5.055, 3.831, 6.074], [5.816, 3.868, 11.666], [8.45, 1.226, 10.007], [8.08, 2.36, 7.78], [4.168, 7.487, 11.074], [9.705, 4.796, 11.309], [0.798, 9.039, 12.504], [10.437, 7.407, 7.538], [10.204, 0.595, 11.717], [5.292, 5.45, 6.006], [2.692, 6.386, 6.357], [2.62, 0.865, 9.524], [8.342, 5.941, 8.966], [5.114, 6.58, 11.976], [9.62, 5.447, 9.833], [0.071, 2.704, 6.699], [8.96, 0.892, 5.722], [2.063, 4.463, 9.955], [3.253, 1.69, 14.252], [0.63, 5.222, 11.96], [0.481, 9.696, 11.091], [9.948, 10.167, 6.19], [8.339, 5.241, 7.525], [8.464, 3.611, 5.507], [7.342, 1.676, 8.968], [4.341, 8.373, 14.38], [4.198, 4.223, 15.791], [5.66, 10.449, 13.184], [4.161, 2.634, 6.692], [5.199, 0.071, 7.84], [8.218, 5.172, 5.906], [0.951, 0.298, 6.187], [2.693, 2.35, 6.02], [10.4, 7.28, 5.907], [2.547, 5.174, 7.45], [3.906, 0.121, 8.819], [10.131, 8.778, 10.023], [8.208, 7.57, 8.807], [5.4, 6.366, 7.373], [3.919, 6.022, 5.323], [6.625, 0.3, 8.548], [1.715, 1.569, 8.349], [3.199, 1.823, 10.652], [4.995, 1.237, 6.714], [9.597, 8.398, 8.538], [3.162, 4.442, 8.778], [3.12, 7.67, 7.251], [1.366, 6.71, 5.506], [8.718, 5.563, 13.902], [3.148, 0.211, 13.489], [2.04, 9.48, 23.429], [2.041, 5.982, 23.433], [6.661, 7.837, 17.98], [3.025, 3.357, 19.512], [2.038, 2.479, 23.429], [1.695, 7.7, 19.133], [0.438, 6.152, 19.76], [6.66, 0.573, 19.169], [3.25, 6.478, 19.191], [5.765, 9.443, 19.818], [5.88, 6.11, 19.814], [9.232, 7.392, 17.145], [4.445, 4.232, 21.42], [1.85, 4.316, 18.309], [9.694, 4.238, 21.418], [3.19, 7.731, 23.005], [0.531, 9.372, 19.74], [1.991, 9.601, 15.77], [9.698, 7.73, 21.42], [1.512, 7.157, 17.246], [3.187, 0.73, 23.002], [6.965, 0.733, 21.616], [3.179, 5.423, 17.091], [0.604, 9.48, 21.9], [5.855, 5.982, 21.904], [4.884, 7.74, 18.876], [6.633, 4.372, 19.162], [9.691, 0.736, 21.417], [1.72, 4.232, 21.615], [9.731, 9.484, 23.368], [9.729, 2.484, 23.369], [9.137, 2.484, 18.481], [9.732, 5.982, 23.375], [9.216, 1.25, 14.823], [5.821, 0.853, 17.506], [7.326, 0.678, 14.282], [10.218, 4.246, 19.059], [6.969, 4.233, 21.614], [6.576, 2.195, 15.32], [0.838, 2.534, 19.85], [0.844, 0.734, 17.605], [4.441, 0.731, 21.419], [7.292, 5.981, 23.432], [4.482, 9.483, 23.377], [3.404, 1.808, 18.446], [2.685, 0.2, 17.304], [8.436, 0.732, 23.001], [3.205, 9.098, 18.475], [4.482, 5.979, 23.373], [8.441, 7.731, 23.004], [1.724, 7.731, 21.613], [3.187, 4.229, 23.003], [7.288, 2.484, 23.43], [6.972, 7.73, 21.615], [5.851, 2.483, 21.903], [7.29, 9.48, 23.43], [10.175, 0.801, 19.157], [8.456, 10.251, 18.944], [5.852, 9.481, 21.904], [4.381, 2.554, 13.519], [9.85, 4.514, 14.51], [0.602, 2.482, 21.9], [6.809, 3.838, 17.288], [8.439, 4.232, 23.003], [1.716, 0.731, 21.613], [5.158, 2.671, 16.76], [0.604, 5.983, 21.904], [4.502, 4.161, 18.379], [10.514, 6.286, 16.082], [4.447, 7.737, 21.422], [4.478, 2.481, 23.372], [8.421, 5.236, 19.225], [4.364, 7.022, 16.881], [5.028, 4.918, 13.514], [1.414, 4.262, 13.929], [4.059, 8.99, 11.743], [7.25, 5.375, 14.574], [2.966, 7.908, 15.642], [8.546, 7.664, 19.235], [3.678, 1.386, 15.818], [5.157, 1.635, 11.604], [8.683, 3.058, 16.138], [7.572, 9.469, 15.078], [0.624, 0.059, 14.161], [7.179, 7.54, 15.838], [6.212, 2.482, 19.822], [1.936, 5.723, 15.335], [8.6, 5.446, 12.296], [10.058, 4.685, 17.12], [7.75, 1.507, 12.431]]}, "notes_on_the_results": {"known_limit": "Where our DFT code holds a lanthanide's 4f shell in the core, it uses pslibrary's PAW files with an added f projector. That projector was set by agreement with VASP, so a repeat in VASP isn't wholly independent. "}, "run_times": ["melt and quench of 2 cells with the learned potential PET-MAD, 64 runs (163 atoms): 2,687 to 6,973 s each on 4 vCPUs (AMD EPYC, Intel Xeon).", "r²SCAN relaxation in our DFT code, 128 runs (163 atoms): 160 to 1,145 s each on 16 vCPUs (AMD EPYC, Intel Xeon).", "HSE06 single point in our DFT code, 4 runs (163 atoms): 549 to 961 s each on 16 vCPUs (AMD EPYC, Intel Xeon)."]}